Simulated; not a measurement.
{"material": "rutile TiO₂ with 2 Al for Ti and 1 O vacancy in 8 formula units, in the lowest arrangement found, as a (101) film clamped to the lattice of IrO₂", "wanted": "its permittivity, soft modes and gap, as a capacitor's dielectric", "series": ["rutile TiO₂ with n times 2 Al for Ti and 1 O vacancy, in the lowest arrangement found, as a (101) film clamped to the lattice of IrO₂: the share changes", "rutile TiO₂ with 2 Al for Ti and 1 O vacancy in 8 formula units, in the lowest arrangement found, as a (hkl) film clamped to the lattice of IrO₂: the film's plane changes", "rutile TiO₂ with 2 Al for Ti and 1 O vacancy in 8 formula units, in the lowest arrangement found, as a (101) film clamped to the lattice of an electrode: the electrode changes", "rutile TiO₂ with 2 Al for Ti and 1 O vacancy in 8 formula units, in the lowest arrangement found, as a (101) film strained towards the lattice of IrO₂: the share of the misfit changes", "rutile TiO₂ with 2 M for Ti and 1 O vacancy in 8 formula units, in the lowest arrangement found, as a (101) film clamped to the lattice of IrO₂: M changes"], "method": "Plane-wave PAW DFT in VASP 6.6.1 (a patched build, r10), at 0 K and without spin, in a neutral periodic cell, Ti₆Al₂O₁₅. It has a cutoff of 600 eV, mostly the GW potentials, a correction for Pulay stress, and 16 k-points, moved a quarter of a step off Γ. The learned potential PET-MAD relaxed all 16 distinct arrangements of the added and missing atoms, and the film keeps the stress-free cell's. It then searched for distortions from 33 shaken starts, and PBEsol relaxed its lowest 2 minima and went on from the lowest. The arrangements had two searches, of which the second and longer favoured symmetric ones, and replaced the first only if PBEsol put it 3 meV per formula unit lower. As the cell repeats, its added Al atoms form endless sheets of sites under 4.7 Å apart. Each functional relaxed the atoms and the lattice itself, and went on downhill wherever a vibration at Γ was unstable, alone or with a strain, whose stiffness was taken from the learned potential. So only distortions with this cell's period were tried. The film is a bulk cell with no surfaces, which can stretch and shear out of its plane. Its strain is counted from the stress-free cell's lattice in the same functional, with the shear that its dopants' order gives it, and is positive in tension. The electrode gives only its lattice, which is relaxed in that functional without spin. The misfit is between the two crystals' lattices, each averaged to its ideal phase's symmetry. Force constants are by central differences: along all 66 directions in PBEsol, and along the soft and polar ones (9 in r²SCAN+rVV10 and 10 in the LDA) in the others, with PBEsol's between the rest. Optical permittivities and Born charges are by perturbation theory, which VASP doesn't have for meta-GGAs. So each permittivity that is labelled r²SCAN+rVV10 has that functional's structure and forces, but PBEsol's optical part and Born charges on that structure. For fields of 1 MV/cm, the atoms are relaxed at fixed strain under the field's forces on their zero-field Born charges, with the symmetry that the field leaves. Gaps are on a finer mesh through Γ. A hybrid's is for the r²SCAN+rVV10 structure, as PBEsol's gap there plus the hybrid's change from it on a coarse mesh. The dielectric-dependent hybrid is PBE0 with its share of exact exchange set to 1 over PBEsol's mean optical permittivity there.", "definitions": "Permittivities are relative and at fixed strain, for one domain with classical ions at 0 K, and have no part from moving walls, hopping defects or carriers. a, b and c are the conventional axes of the ideal rutile structure, as this cell deforms them. Where it shears them, values along a, b and c are along the three perpendicular directions that lie nearest to them. A mean is a third of the trace. A numerical range is for every force constant being 0.1 eV/Å² stiffer or softer, and a permittivity is given as over a value where a direction that carries a dipole is too flat to resolve. The permittivity between two fields is the change in electric displacement over the change in field, each applied to the relaxed cell. An axis's soft mode is the lowest transverse vibration that gives at least a tenth of the ions' permittivity along it, or else the one that gives most. Where several give about a tenth, a slight change in the forces can change which that is. Even with no strain, a film's plane can split equal vibrations, and so their share. A negative frequency is an imaginary one. A polar distortion is one that allows a polarisation which the ions on their ideal sites wouldn't, and may be only a dopant's off-centring. Shifts are from the nearest ideal sites, less the anions' mean shift. Their polarisation has no part from the electrons, and includes that of the atoms that move around a dopant or vacancy, which isn't ferroelectricity. Space groups hold within 0.012 Å, and coordinations are Hoppe's effective ones. A cell's framework is the bonds of the cations on Ti's sites, up to 1.3 times each one's mean length. The cell counts as its phase while it keeps most of the ideal framework's bonds, gains few others, and keeps roughly its shape, so it may be tilted, distorted, or rebuilt around a dopant.", "known_errors": ["Against measurements, where the first method is judged by marks that were set beforehand. In these checks alone, a cell with any polar distortion counts as having a 1/ε of 0, since none of the measured crystals is ferroelectric.", "1/ε of rutile, anatase, SnO₂ and GeO₂ at room temperature, in r²SCAN+rVV10, PBEsol and the LDA: 7 values are off by a mean 27%, 31% and 21%, or with signs −23%, −31% and −19% (mark 20%). That misses.", "1/ε of rutile, titanates and BaZrO₃ under 50 K, in r²SCAN+rVV10, PBEsol and the LDA: 6 values are off by a mean 32%, 49% and 31%, or with signs −27%, −49% and −2.7% (mark 20%). That misses.", "1/ε between undoped oxides or their axes, in r²SCAN+rVV10, PBEsol and the LDA: 20 changes are off by 23%, 24% and 26% of their mean size (mark 50%); the sign is right in 20, 20 and 20 of 20 (mark 80%). That passes. Scored again afterwards, with each polar cell's own permittivity: 20 changes are off by 24%, 26% and 26% of their mean size; the sign is right in 20, 19 and 20 of 20.", "1/ε with doping or alloying, in rutile, perovskites and MgO, where Al in rutile has only a sign, in r²SCAN+rVV10, PBEsol and the LDA: 7 changes are off by 132%, 122% and 136% of their mean size (mark 50%); the sign is right in 8, 5 and 7 of 10 (mark 80%). That misses. Scored again afterwards, with each polar cell's own permittivity: 7 changes are off by 62%, 72% and 63% of their mean size; the sign is right in 8, 6 and 7 of 10.", "Anatase's soft mode under strain, with no measurement on strained rutile, in r²SCAN+rVV10, PBEsol and the LDA: 3 changes are off by 113%, 121% and 62% of their mean size (mark 50%); the sign is right in 3, 3 and 3 of 3 (mark 100%). That misses.", "SrTiO₃'s permittivity between ±1 MV/cm at room temperature, from a fit that is probably extrapolated, and which of two directions in rutile a field lowers more, in r²SCAN+rVV10, PBEsol and the LDA: 1 value is off by 39%, 54% and 17%, or with signs 39%, 54% and 17% (mark 30%); the sign is right in 1, 1 and 1 of 1 (mark 100%). That misses.", "Undoped oxides' soft modes at room temperature, in r²SCAN+rVV10, PBEsol and the LDA: 11 values are off by a mean 17%, 27% and 15%, or with signs −14%, −27% and −9% (mark 15%). That misses.", "Lattice constants from rutile to RuO₂, IrO₂ and SnO₂, in r²SCAN+rVV10, PBEsol and the LDA: 6 changes are off by 10%, 17% and 16% of their mean size (mark 20%); the sign is right in 6, 6 and 6 of 6 (mark 100%). That passes.", "Undoped oxides' lattice constants at room temperature, in r²SCAN+rVV10, PBEsol and the LDA: 12 values are off by a mean 0.2%, 0.3% and 1.2%, or with signs −0.2%, −0.3% and −1.2% (mark 0.5%). That passes.", "Undoped oxides' optical permittivity, which for the first method is PBEsol's on its structure, in r²SCAN+rVV10, PBEsol and the LDA: 7 values are off by a mean 15%, 16% and 15%, or with signs 15%, 16% and 15% (mark 10%). That misses.", "Undoped oxides' gaps, mostly optical ones, in HSE06, the dielectric-dependent hybrid, r²SCAN+rVV10, PBEsol and the LDA: 18 values are off by a mean 8%, 6%, 29%, 42% and 40%, or with signs −2.6%, 3.0%, −29%, −42% and −40% (mark 10%); 11 changes are off by 38%, 20%, 38%, 48% and 43% of their mean size (mark 50%); the sign is right in 10, 11, 10, 9 and 10 of 11 (mark 80%). That passes.", "Undoped rutile TiO₂ is much too soft here. Its permittivity in r²SCAN+rVV10 is about 270 along a and 440 along c, against a measured 90 and 167 at room temperature, and 115 and 251 at 4 K (Samara and Peercy). So it probably turns polar too readily with strain or dopants. In PBEsol even the stress-free crystal distorts, by its vibration at (½, ½, ¼), which the real one doesn't.", "A ferroelectric cell's permittivity is that of one frozen domain. So a dopant or strain that makes it more polar can lower it here, and yet raise it at room temperature, by bringing the Curie point nearer. No such permittivity has a check against measurements.", "A finer k-mesh moved a soft mode's force constant by up to 0.1 eV/Å² in rutile, anatase and SrTiO₃, which is about 3% of a permittivity of 100, and 30% of one of 1,000. Equivalent axes can differ by as much. Four cases were repeated whole on finer meshes, which moved their gaps by under 1%.", "In the first 63 repeats in Quantum ESPRESSO, with other potentials, PBEsol's 1/ε differed by a median 3%. Soft crystals differed more: KTaO₃'s permittivity was about 330 here and 2,500 there, and BaO's 109 and 75.", "A doped cell is one arrangement, and not an average over them. So the arrangement, and the cell's shape, can decide the sign of a change, and of a trend with the share.", "The learned potential slightly favours polar forms. Of the first 135 cells that were searched again from another seed, two ended lower, by 1 and 4 meV per formula unit. "], "doubts": ["Some of these results are doubtful; see the notes after them."], "static_permittivity_normal_to_the_film": {"r²SCAN+rVV10": 60.3, "PBEsol": 68.5, "LDA": 60.2}, "static_permittivity_along_a_b_c": {"r²SCAN+rVV10": [30.8, 29.1, 70.0], "PBEsol": [30.8, 29.0, 79.5], "LDA": [33.0, 31.0, 69.5]}, "mean_static_permittivity": {"r²SCAN+rVV10": 43.3, "PBEsol": 46.5, "LDA": 44.5}, "principal_static_permittivities": {"r²SCAN+rVV10": [28.2, 31.2, 70.4], "PBEsol": [28.7, 30.6, 80.1], "LDA": [28.1, 35.6, 69.8]}, "optical_permittivity_along_a_b_c": {"PBEsol on the r²SCAN+rVV10 structure": [5.65, 5.52, 6.52], "PBEsol": [5.61, 5.47, 6.49], "LDA": [5.72, 5.58, 6.56]}, "normal to the film": {"static_permittivity's_numerical_range": {"r²SCAN+rVV10": [58.9, 61.7], "PBEsol": [66.6, 70.4], "LDA": [58.9, 61.5]}, "permittivity_between_fields_of_±1_MV_per_cm": {"r²SCAN+rVV10": 59.5, "PBEsol": 67.2, "LDA": 59.4}, "polarisation_gained_in_each_field_uC_per_cm2": {"r²SCAN+rVV10": [5.07, 5.3], "PBEsol": [5.62, 6.11], "LDA": [5.09, 5.26]}, "energy_stored_in_each_field_J_per_cm3": {"r²SCAN+rVV10": [2.48, 2.63], "PBEsol": [2.73, 3.04], "LDA": [2.5, 2.61]}}, "soft_mode_along_a_b_c_per_cm": {"r²SCAN+rVV10": [275, 275, 130], "PBEsol": [264, 264, 127], "LDA": [271, 271, 124]}, "its_share_of_the_ions'_permittivity": {"r²SCAN+rVV10": [0.15, 0.15, 0.26], "PBEsol": [0.15, 0.17, 0.42], "LDA": [0.1, 0.12, 0.14]}, "the_cell's_lowest_and_highest_optical_vibration_per_cm": {"PBEsol": [91, 851]}, "gap_eV": {"r²SCAN+rVV10": 2.57, "PBEsol": 2.18, "LDA": 2.15, "HSE06": 3.81, "dielectric-dependent hybrid": 3.78}, "dielectric-dependent_hybrid's_share_of_exact_exchange": 0.169, "space_group": {"r²SCAN+rVV10": "P1, whose arrangement is itself polar", "PBEsol": "P1, whose arrangement is itself polar", "LDA": "P1, whose arrangement is itself polar"}, "a_b_c_A": {"r²SCAN+rVV10": [4.589, 4.474, 2.958], "PBEsol": [4.598, 4.473, 2.954], "LDA": [4.561, 4.44, 2.932]}, "angles_deg": {"r²SCAN+rVV10": [89.6, 90.0, 88.3], "PBEsol": [89.6, 89.8, 88.2], "LDA": [89.6, 90.0, 88.4]}, "volume_per_formula_unit_A3": {"r²SCAN+rVV10": 30.36, "PBEsol": 30.37, "LDA": 29.67}, "mean_polar_shift_of_Ti_along_a_b_c_A": {"r²SCAN+rVV10": [-0.039, -0.035, 0.043], "PBEsol": [-0.043, -0.039, 0.046], "LDA": [-0.034, -0.03, 0.042]}, "polarisation_of_the_ions'_shifts_by_formal_charges_uC_per_cm2": {"r²SCAN+rVV10": 12.3, "PBEsol": 13.3, "LDA": 11.3}, "as_a_film": {"normal_along_a_b_c": [0.54, -0.01, 0.84], "electrode's_a_c_A": {"r²SCAN+rVV10": [4.474, 3.161], "PBEsol": [4.472, 3.154], "LDA": [4.44, 3.14]}, "strain_of_a_c_that_sets_the_plane_percent": {"r²SCAN+rVV10": [-1.32, 7.01], "PBEsol": [-1.66, 7.02], "LDA": [-1.42, 7.26]}, "mean_stress_in_the_plane_GPa": {"r²SCAN+rVV10": 0.3, "PBEsol": -0.6, "LDA": 0.2}, "energy_over_the_stress-free_cell_meV_per_formula_unit": {"r²SCAN+rVV10": 3.5, "PBEsol": 3.7, "LDA": 3.4}}, "what_explains_them_in_r²SCAN+rVV10": {"by_element": {"Al": {"mean_bond_A": 1.874, "shortest_bond_A": 1.781, "coordination": 5.4, "largest_shift_A": 0.28, "mean_PBEsol_born_charge_along_a_b_c_e": [3.48, 3.41, 3.51]}, "Ti": {"mean_bond_A": 1.928, "shortest_bond_A": 1.752, "coordination": 5.4, "largest_shift_A": 0.44, "mean_PBEsol_born_charge_along_a_b_c_e": [5.29, 5.13, 6.38]}, "O": {"largest_shift_A": 0.29, "mean_PBEsol_born_charge_along_a_b_c_e": [-2.58, -2.5, -3.02]}}, "framework's_bonds": {"ideal": 45, "lost": 0, "new": 0}, "cations_on_the_sites_beside_each_anion_vacancy": ["Al Ti Ti"], "valence_edge": {"over_the_mean_potential_at_the_oxygen_cores_eV": 122.67, "elements'_shares": {"O": 0.98}}, "conduction_edge": {"over_the_mean_potential_at_the_oxygen_cores_eV": 125.25, "elements'_shares": {"Ti": 0.89, "O": 0.09}}}, "changes": {"from": "rutile TiO₂ with 2 Al for Ti and 1 O vacancy in 8 formula units, in the lowest arrangement found, as a (101) film at 0% biaxial strain", "1000 over the static permittivity normal to the film": {"r²SCAN+rVV10": -0.4, "PBEsol": -0.3, "LDA": -0.5, "methods_agree_on_the_sign": "too close to tell"}, "1000 over the mean static permittivity": {"r²SCAN+rVV10": -0.7, "PBEsol": -0.6, "LDA": -0.6, "methods_agree_on_the_sign": "yes"}, "the permittivity between fields of ±1 MV/cm normal to the film": {"r²SCAN+rVV10": 1.4, "PBEsol": 1.4, "LDA": 1.4, "methods_agree_on_the_sign": "too close to tell"}, "the gap, in eV": {"r²SCAN+rVV10": 0.0, "PBEsol": 0.01, "LDA": 0.01, "HSE06": 0.01, "dielectric-dependent hybrid": 0.0, "methods_agree_on_the_sign": "too close to tell"}}, "a_further_search": "A search three times as long as the first, from another seed, ended no more than 0.5 meV per formula unit lower in PBEsol.", "r²SCAN+rVV10_structure": {"cell_A": [[4.652, 4.538, -0.172], [4.518, -4.41, -0.206], [-4.831, -0.083, -5.722]], "fractional_positions": {"Al": "0.3688 0.8679 0.7349; 0.8748 0.3952 0.7909", "Ti": "0.1055 0.6331 0.2627; 0.3232 0.2545 0.5060; 0.5825 0.1004 0.2028; 0.9821 0.9972 0.9949; 0.7377 0.7496 0.5040; 0.4704 0.4945 0.9911", "O": "0.3724 0.1733 0.7385; 0.3677 0.5661 0.7391; 0.0563 0.7577 0.5057; 0.4504 0.7478 0.5047; 0.1309 0.3208 0.2599; 0.1370 0.9408 0.2619; 0.1908 0.4943 0.9973; 0.8765 0.0808 0.7553; 0.8857 0.6730 0.7558; 0.6067 0.2597 0.5117; 0.6337 0.4241 0.2530; 0.2929 0.9937 0.9789; 0.6849 0.9889 0.9865; 0.6220 0.8258 0.2516; 0.8021 0.5108 0.0130"}}, "notes_on_the_results": {"doubts": ["Since the film keeps the shear of its dopants' order, lengths in its plane differ by up to 1.2% in r²SCAN+rVV10 from those of an unsheared film on that electrode, whose permittivity could differ by tens of percent."]}, "run_times": ["a search with the learned potential PET-MAD, 4 runs (12 to 23 atoms): 35 to 158 s each on 16 vCPUs (AMD EPYC, Intel Xeon).", "a search with the learned potential PET-MAD (23 atoms): 110 s on 32 vCPUs (Intel Xeon).", "PBEsol relaxation in VASP, 13 runs (12 to 23 atoms): 138 to 295 s each on 16 vCPUs (AMD EPYC, Intel Xeon).", "PBEsol forces on displaced atoms in VASP, 16 runs (23 atoms): 557 to 1,400 s each on 16 vCPUs (AMD EPYC, Intel Xeon).", "r²SCAN+rVV10 relaxation in VASP, 3 runs (12 to 23 atoms): 969 to 990 s each on 16 vCPUs (AMD EPYC).", "PBEsol permittivity and Born charges by perturbation theory in VASP, 3 runs (23 atoms): 884 to 1,410 s each on 16 vCPUs (AMD EPYC, Intel Xeon).", "r²SCAN+rVV10 forces on displaced atoms in VASP, 11 runs (23 atoms): 404 to 844 s each on 16 vCPUs (AMD EPYC).", "r²SCAN+rVV10 relaxation under constant forces in VASP, 2 runs (23 atoms): 1,072 to 1,256 s each on 16 vCPUs (AMD EPYC).", "r²SCAN+rVV10 levels on a fine mesh in VASP (23 atoms): 402 s on 16 vCPUs (AMD EPYC).", "PBEsol relaxation under constant forces in VASP, 2 runs (23 atoms): 245 to 262 s each on 16 vCPUs (AMD EPYC).", "PBEsol levels on a fine mesh in VASP, 3 runs (23 atoms): 181 to 267 s each on 16 vCPUs (AMD EPYC, Intel Xeon).", "LDA relaxation in VASP, 3 runs (12 to 23 atoms): 231 to 499 s each on 16 vCPUs (AMD EPYC, Intel Xeon).", "LDA forces on displaced atoms in VASP, 6 runs (23 atoms): 116 to 824 s each on 16 vCPUs (AMD EPYC, Intel Xeon).", "LDA permittivity and Born charges by perturbation theory in VASP (23 atoms): 725 s on 16 vCPUs (AMD EPYC).", "LDA relaxation under constant forces in VASP, 2 runs (23 atoms): 145 to 187 s each on 16 vCPUs (AMD EPYC).", "LDA levels on a fine mesh in VASP (23 atoms): 142 s on 16 vCPUs (Intel Xeon).", "HSE06 single point in VASP, 2 runs (23 atoms): 455 to 521 s each on 32 vCPUs (AMD EPYC, Intel Xeon).", "dielectric-dependent hybrid single point in VASP (23 atoms): 426 s on 32 vCPUs (AMD EPYC)."]}